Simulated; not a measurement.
{"formula": "GeTeSe", "space_group": "P1", "property": "piezoelectric response", "method": {"name": "r²SCAN+rVV10, from the Berry phases and stresses of strained cells, the Born charges and the vibrations at Γ, at 0 K, with the response to a field in r²SCAN", "program": "dft", "known_error": "In our tests of r²SCAN on three crystals like wurtzite, d₃₃ was 2 to 20% from the measured one, and a soft crystal's coefficients, or those whose electrons' and atoms' parts largely cancel, can be much further off."}, "notes": ["The coefficients are the independent ones of one domain, in Voigt's notation, with x along a and y in the plane of a and b. e is for a held strain, and d for a free crystal. Both change sign in the inverted crystal.", "The remaining notes are on the crystal's structure and ground state.", "The ground state's two gaps alone don't show whether spin–orbit coupling has inverted the bands."], "caution": "Some of these results are doubtful; see the notes after them.", "structure": {"cell": {"a": 3.859, "b": 6.475, "c": 7.579, "alpha": 78.45, "beta": 77.23, "gamma": 89.78}, "sites": [["Ge", "1a", 0, 0, 0], ["Ge", "1a", 0.1815, 0.5385, 0.7189], ["Te", "1a", 0.0991, 0.9441, 0.6614], ["Te", "1a", 0.4134, 0.8053, 0.1977], ["Se", "1a", 0.0352, 0.3591, 0.0304], ["Se", "1a", 0.7622, 0.4308, 0.5564]], "relaxed_in": "r²SCAN+rVV10", "starting_structure": "a calculated one from the Alexandria database"}, "values": {"largest_longitudinal_e_C_per_m2": 0.57, "largest_longitudinal_d_pC_per_N": 23.0, "largest_shear_d_pC_per_N": 37.6, "size_of_hydrostatic_d_pC_per_N": 28.7, "largest_longitudinal_g_mV_m_per_N": 195, "largest_thickness_coupling_k2_percent": 12.4, "largest_shear_thickness_coupling_k2_percent": 9.8, "largest_clamped_film_e31f_C_per_m2": 0.54, "largest_harvesting_figure_GPa": 1.8, "e_C_per_m2": {"e11": -0.12, "e12": 0.11, "e13": 0.13, "e14": -0.05, "e15": -0.06, "e16": -0.16, "e21": -0.19, "e22": -0.3, "e23": -0.19, "e24": 0.11, "e25": -0.21, "e26": 0.25, "e31": 0.03, "e32": 0.02, "e33": 0.49, "e34": 0.22, "e35": -0.07, "e36": -0.06}, "d_pC_per_N": {"d11": -2.9, "d12": 0.3, "d13": 9.3, "d14": -10.9, "d15": -11.0, "d16": -14.9, "d21": 0.8, "d22": -3.2, "d23": -16.1, "d24": 18.6, "d25": -29.8, "d26": 13.5, "d31": -1.0, "d32": -1.0, "d33": 22.9, "d34": 19.2, "d35": -5.6, "d36": -8.3}}, "ground_state": {"method": "r²SCAN+rVV10", "program": "dft", "energy_above_hull_meV_per_atom": 65, "magnetic_order": "none"}, "notes_on_the_results": {"notes": ["Elastic constants, with the atoms free and no field: C₁₁ = 91.8, C₁₂ = 12.5, C₁₃ = 9.0, C₂₂ = 68.8, C₂₃ = 6.3, C₃₃ = 19.5, C₄₄ = 7.8, C₅₅ = 7.3 and C₆₆ = 13.5 GPa, among others.", "The longitudinal e is largest in size along (x, y, z) = (0.51, −0.83, 0.23), at +0.57 C/m². Of that, +0.14 comes from the electrons with the atoms held, and +0.43 from the atoms' shifts.", "A plate's most nearly longitudinal thickness vibration has a coupling k² of up to 12.4%, with the plate's normal along (x, y, z) = (0.09, 0.00, 1.00). Along it, the static permittivity with the cell held is 11.5, and the stiffness against stretching is 19 GPa. A shear thickness vibration's k² is up to 9.8%, with the normal along (x, y, z) = (0.05, −0.59, 0.81). Its motion is along (x, y, z) = (0.52, 0.24, 0.82), with an e of 0.37 C/m² in size and a stiffness at zero field of 10.3 GPa. The static permittivity along that normal is 14.2.", "In a film that its substrate holds in the plane, the transverse coefficient e₃₁,f, which is the charge on its faces for a stretch in the plane, is up to 0.54 C/m² in size, with the film's normal along (x, y, z) = (0.33, 0.93, −0.19). With that normal, e₃₁,f is −0.54 C/m² for a stretch along (x, y, z) = (0.83, −0.19, 0.52), against −0.13 for one across that. Of the −0.54, −0.15 comes from the electrons with the atoms held, and −0.39 from the atoms' shifts. The harvesting figure e₃₁,f²/ε is up to 1.8 GPa, with the normal along (x, y, z) = (0.35, 0.90, −0.25), where the film's relative permittivity is 18.0.", "In size, the largest longitudinal d is 23.0 pC/N, along (x, y, z) = (0.00, 0.09, 1.00). The largest voltage coefficient g of a plate with electrodes on its faces, which is d over the free crystal's permittivity, both along its normal, is 195 mV m/N, along (x, y, z) = (0.00, 0.07, 1.00). The largest shear coefficient of any cut is 37.6 pC/N in size, with the field along (x, y, z) = (0.24, 0.95, 0.19), and the shear in the plane normal to the field. The hydrostatic coefficient, which is the polarisation that an equal pressure on all sides gives, is 28.7 pC/N in size.", "A run warned that its k-mesh is coarse for the Berry phase, since the states at two neighbouring points overlap by only 0.79. So e and the figures that follow from it may be off, by an amount that we haven't tested.", "Spin–orbit coupling may invert the bands, and these values, which leave it out, could then be far off.", "The remaining notes are on the crystal's structure and ground state.", "In r²SCAN+rVV10, a gap as narrow as this crystal's is often half the real one, or less."]}, "run_times": {"this_property": ["r²SCAN+rVV10 finite-difference Γ-point phonons with their ground state (6 atoms, 240 k-points): 3.9 min on 16 vCPUs (Intel Xeon).", "r²SCAN DFPT permittivity and Born charges with their ground state (6 atoms, 240 k-points, further k-points of its own for the field's response): 6.9 min on 16 vCPUs (Intel Xeon).", "r²SCAN+rVV10 single point with Berry-phase polarisation, 13 runs (6 atoms, 504 k-points): 22 to 56 s each on 16 vCPUs (Intel Xeon), summing to 6.4 min.", "Together these used 4.6 vCPU-hours."]}}